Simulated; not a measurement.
{"formula": "Pt5As", "space_group": "C2/m", "property": "electric field gradients and quadrupole couplings", "method": {"name": "r²SCAN", "program": "dft", "known_error": "In our tests on 74 crystals, 83 quadrupole couplings of various elements lay typically 10% from the measured ones, and within 25% four times in five, though small ones can be far off."}, "notes": ["The gradients are for atoms at rest. Vzz is the tensor's principal value of largest size. A coupling is the size of eQVzz/h, for the isotope's tabulated quadrupole moment Q (Stone, IAEA, INDC(NDS)-0833, 2021). A site's number counts its element's sites in the structure's order.", "Spin–orbit coupling is left out, which can move the gradients at and beside Pt. In our tests it moved some heavy elements' by next to nothing, and Bi's in Bi₂Se₃ by over half."], "caution": "Some of these results are doubtful; see the notes after them.", "values": {"sites": {"Pt1": {"Vzz_1e21_V_per_m2": null}, "Pt2": {"Vzz_1e21_V_per_m2": null}, "Pt3": {"Vzz_1e21_V_per_m2": null}, "Pt4": {"Vzz_1e21_V_per_m2": null}, "As": {"Vzz_1e21_V_per_m2": 2.61, "asymmetry": 0.7, "Vzz_axis": "at 37° to its shortest bond (to Pt)", "isotope": "75As", "quadrupole_coupling_size_MHz": 19.7, "highest_NQR_line_MHz": 10.6}}}, "structure": {"cell": {"a": 5.6, "b": 7.672, "c": 8.723, "beta": 96.65}, "sites": [["Pt", "4g", 0, 0.1841, 0], ["Pt", "4i", 0.2576, 0, 0.5087], ["Pt", "4i", 0.36, 0, 0.855], ["Pt", "8j", 0.0362, 0.2379, 0.6751], ["As", "4i", 0.2236, 0, 0.2114]], "relaxed_in": "r²SCAN", "starting_structure": "a calculated one from the Alexandria database"}, "ground_state": {"method": "r²SCAN", "program": "dft", "energy_above_hull_meV_per_atom": 74, "magnetic_order": "none"}, "notes_on_the_results": {"notes": ["In 10²¹ V/m², Vzz comes out as +9.72 (asymmetry 0.13) at Pt1, +9.1 (asymmetry 0.38) at Pt2, +15.5 (asymmetry 0.17) at Pt3 and −10.7 (asymmetry 0.97) at Pt4. That isn't given as a value, since it's what is left of large parts that cancel, on which our codes have disagreed.", "By Löwdin's projections, As's p orbital along the axis of Vzz holds 1.09 electrons, and the two across it 1.13 each on average. These counts move charge from anions to cations, so they compare only between sites with like neighbours, and to about 0.03 electron. In our tests an imbalance of under 0.2 electron followed the gradient poorly.", "Where the asymmetry is near 1, Vzz's sign and axis say little."]}, "run_times": {"this_property": ["r²SCAN single point with electric field gradients, 2 runs (12 atoms): 17 s (1,080 k-points) and 20 s (486 k-points) on 16 vCPUs.", "r²SCAN single point (12 atoms, 486 k-points): 21 s on 16 vCPUs (AMD EPYC).", "Together these used 15 vCPU-minutes."]}}